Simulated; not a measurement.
{"step": "MoO(CH2CHCHCH2)* → MoO* + CH2CHCHCH2*", "face": "Mo(110)", "about": "Part of a network of reactions for the thermal atomic layer deposition of Mo on itself. The slab was cut from the crystal at rev-vdW-DF2's lattice (a = 3.149 Å), and is 6.7 Å thick, with its lowest 50% of atoms held. In rev-vdW-DF2's tests of this slab with Cl, CO and an adatom, a finer k-mesh than the energies' moved an energy of adsorption by up to 0.03 eV (1.5%), a wider cell (where the site was the same) by 0.02 eV (0.8%), and more held layers by 0.02 eV (0.9%), where the percentages are of those energies' mean size. ", "method": "Plane-wave PAW DFT in our DFT code. rev-vdW-DF2 made the structures and vibrations, from starts that learned potentials proposed, and r²SCAN+rVV10, optB88-vdW and RPBE are single points on those structures. optB88-vdW is close kin to rev-vdW-DF2, so their agreement shows little, and RPBE has no dispersion, so it binds large fragments too weakly. A star marks what is adsorbed. Each fragment is alone in its cell on a clean face, where a film that grows is crowded and rough. Energies are electronic, with no zero-point energy unless they say so. The slab is Mo64, with its lowest 32 atoms held, in a cell of 1.12 nm² by 22.5 Å, with a dipole correction. Its k-mesh is 2×2 shifted for structures and 3×3 for energies, which are extrapolated from a Gaussian smearing of 0.2 eV. Each energy had a search for lower electronic states. rev-vdW-DF2's also tested for a magnet, and the other methods have spin only where it found one. Wavenumbers are with the slab held still, so by the reduced mass the stretch of a bond to one of its atoms is too low, by up to about half where that atom is much the lighter. Reactants and products are each at their lowest found, and apart, from runs that aren't among those timed here. Atoms count as bonded within 1.22 times the sum of their covalent radii plus 0.1 Å, and hollows of different stacking aren't told apart.", "search": "The learned potential PET-MAD began 32 scans, and refined the lowest, which it also tried at 24 other places. Another learned potential climbed from 32 copies of the lowest tops. DFT tried 2 of the lowest paths, and a lower one may exist. Moves between sites and conformers are taken to be faster than the step. One calculator jumped between all these structures, which is the likely cause of any warning on its trajectory's energy.", "known_errors": ["Against 15 barriers of small molecules on Ru, Rh, Ir and NiAl, derived from measurements (three are those of functionals that match molecular beams, one of them RPBE), the mean absolute error was 0.41 eV (46% of the mean size) in rev-vdW-DF2, 0.50 (55%) in r²SCAN+rVV10, 0.35 (39%) in optB88-vdW and 0.16 (18%) in RPBE. On average rev-vdW-DF2 put the 7 from the gas 0.56 eV (77%) too low, the 5 splittings on the surface 0.29 eV (31%) too low and the 3 recombinations 0.28 eV (22%) too high. In rev-vdW-DF2, 29 differences between them of over 0.2 eV (0.87 on average) were 58% off, and 86% had the right sign. So rev-vdW-DF2 missed our pass mark (0.2 eV and 25%, with differences under 50% off and 85% right in sign). RPBE met it. Trends between faces are barely tested. No measured case had a halogen, a precursor or a large ligand, or was on Mo or a silicide.", "In all 26 whole reactions that were checked against tabulated enthalpies (of metal halides, carbonyls and RuO₄), all four methods put the way from the gaseous precursor to the film too far uphill, by a mean 1.6 to 1.9 eV a molecule (47% to 57% of the mean size). Their spread doesn't show this error, and how it's shared among the steps is unknown.", "A random 162 steps were searched again on PET-MAD alone, about three times as hard and from another seed. In rev-vdW-DF2 its top was over 0.1 eV lower (about 14% of a typical barrier) in 24, and that much higher in 11. Only 10 of the lower ones were converged saddles that lead to the products, and those were at most 0.5 eV lower.", "As a test of the program alone, VASP made r²SCAN+rVV10 single points on the same structures for 1099 steps of smaller fragments without spin. Its barriers differed from our DFT code's by a mean 0.004 eV (0.6% of their mean size), and by at most 0.03."], "outcome": "The top is a saddle that was converged on DFT's forces, with a negative curvature along its mode. DFT relaxations from its two sides gave the structures before and after it. Those could stop at 0.05 eV/Å, so either may be a shelf and no true minimum.", "top_above_the_reactants_eV": {"rev-vdW-DF2": 1.0, "r²SCAN+rVV10": 1.05, "optB88-vdW": 0.94, "RPBE": 0.87, "range": "0.18 eV, 19% of their mean size (0.11 eV without RPBE)"}, "reaction_energy_eV": {"rev-vdW-DF2": 0.51, "r²SCAN+rVV10": 0.53, "optB88-vdW": 0.48, "RPBE": 0.4, "range": "0.13 eV, 27% of their mean size (0.05 eV without RPBE)", "signs": "agree"}, "rates": {"about": "By transition-state theory, at kT/h over the highest in free energy of the top and the two sides, with no tunnelling, diffusion or count of equivalent paths. Where two fragments meet, a constant is per site, and is to be multiplied by both coverages. The adsorbate's atoms vibrate harmonically on a rigid slab, with imaginary modes and those under 50 cm⁻¹ raised to that, which understates the entropy of what is loosely bound.", "°C": [200, 300, 400], "forward": {"rev-vdW-DF2_zero_point_change_to_the_top_eV": -0.02, "rev-vdW-DF2_prefactor_over_the_top_at_300_°C_per_s": "2.2e+13", "log10_rate_constant_per_s": {"rev-vdW-DF2": [2.9, 4.8, 6.1], "r²SCAN+rVV10": [2.3, 4.3, 5.7], "optB88-vdW": [3.5, 5.3, 6.5], "RPBE": [4.3, 5.9, 7.1], "range": [2.0, 1.6, 1.4], "range_without_RPBE": [1.2, 1.0, 0.8]}}, "backward": {"rev-vdW-DF2_zero_point_change_to_the_top_eV": 0.01, "rev-vdW-DF2_prefactor_over_the_top_at_300_°C_per_s": "7.2e+12", "log10_rate_constant_per_s": {"rev-vdW-DF2": [7.5, 8.4, 9.1], "r²SCAN+rVV10": [7.1, 8.1, 8.8], "optB88-vdW": [7.8, 8.7, 9.4], "RPBE": [7.8, 8.7, 9.3], "range": [0.7, 0.6, 0.6], "range_without_RPBE": [0.7, 0.6, 0.6]}}}, "in_rev-vdW-DF2": {"apart": {"MoO(CH2CHCHCH2)*": "Mo to 4 Mo; C to 3 Mo (×2); H to 1 Mo (×2); C to 1 Mo (×2); O to 3 Mo", "MoO*": "Mo to 4 Mo; O to 3 Mo", "CH2CHCHCH2*": "C to 3 Mo; H to 1 Mo (×2); C to 1 Mo; C to 2 Mo (×2)"}, "along_the_path": {"before": {"eV_against_the_top_on_the_structures_mesh": -0.99, "parting_Mo1–C9_Å": 2.29, "bonded": "Mo to 4 Mo; C to 3 Mo (×2); H to 1 Mo (×2); C to 1 Mo (×2); O to 3 Mo"}, "top": {"eV_against_the_top_on_the_structures_mesh": 0.0, "parting_Mo1–C9_Å": 3.02, "bonded": "Mo to 4 Mo; C to 3 Mo; C to 1 Mo (×2); C to 2 Mo; O to 2 Mo"}, "after": {"eV_against_the_top_on_the_structures_mesh": -0.24, "parting_Mo1–C9_Å": 3.65, "bonded": "Mo to 4 Mo; C to 2 Mo (×4); H to 1 Mo; O to 3 Mo"}}, "at_the_top": {"bonds_to_the_slab_Å": {"Mo1–Mo(s)": [2.39, 2.54, 2.69, 3.07], "C2–Mo(s)": [2.33, 2.4, 2.6], "C5–Mo(s)": [2.15], "C7–Mo(s)": [2.4, 2.54], "C9–Mo(s)": [2.24], "O12–Mo(s)": [2.05, 2.14]}, "own_bonds_Å": {"C2–C5": 1.48, "C5–C7": 1.46, "C7–C9": 1.48, "Mo1–O12": 1.98}, "bader_charge_e": -1.8, "bader_charges_e": {"Mo1": 0.39, "C2": -0.41, "C5": -0.19, "C7": -0.22, "C9": -0.3, "O12": -1.09}, "work_function_eV": {"clean": 4.84, "with_it": 4.04}, "d_band_centre_of_the_bonded_atoms_when_clean_eV": -0.21, "largest_move_of_a_slab_atom_Å": 0.19, "wavenumbers_cm-1": "141i 86 100 131 185 211 286 293 320 360 402 447 478 499 511 597 628 695 793 866 955 987 1023 1051 1095 1144 1232 1281 1317 1370 2692 2712 2757 2850 2917 2982", "structure_Å": "Mo1 0.00 0.00 1.89; C2 2.45 -5.16 1.82; H3 1.43 -5.45 2.21; H4 3.18 -5.93 2.16; C5 2.95 -3.81 2.17; H6 3.93 -3.75 2.66; C7 2.10 -2.63 2.15; H8 1.08 -2.74 2.57; C9 2.71 -1.29 2.20; H10 3.82 -1.33 2.34; H11 2.33 -0.57 2.95; O12 -0.55 1.88 1.59; Mo(s) -1.03 -1.06 0.02; Mo(s) -1.98 1.57 0.14; Mo(s) 1.77 -1.08 0.17; Mo(s) 0.88 1.50 0.04; Mo(s) 0.78 -6.10 0.05; Mo(s) 2.62 -3.65 0.05; Mo(s) 3.60 -6.21 0.00"}}, "run_times": ["a search for a fragment's poses with the learned potential PET-MAD (76 atoms): 492 s on 16 vCPUs (AMD EPYC).", "a search for a step's saddles with the learned potential PET-MAD (76 atoms): 622 s on 16 vCPUs (AMD EPYC).", "rev-vdW-DF2 search for a saddle and its ends in our DFT code, with the learned potential PET-MAD choosing the steps, 2 runs (76 atoms): 429 to 500 s each on 16 vCPUs (AMD EPYC).", "rev-vdW-DF2 relaxation of a slab in our DFT code (64 atoms): 29 s on 16 vCPUs (AMD EPYC).", "rev-vdW-DF2 single point on a slab in our DFT code, with a search for lower electronic states, 3 runs (64 to 76 atoms): 19 to 557 s each on 16 vCPUs (AMD EPYC, Intel Xeon).", "r²SCAN+rVV10 single point on a slab in our DFT code, with a search for lower electronic states, 2 runs (64 to 76 atoms): 123 to 142 s each on 16 vCPUs (AMD EPYC).", "optB88-vdW single point on a slab in our DFT code, with a search for lower electronic states, 2 runs (64 to 76 atoms): 37 to 59 s each on 16 vCPUs (AMD EPYC, Intel Xeon).", "RPBE single point on a slab in our DFT code, with a search for lower electronic states, 2 runs (64 to 76 atoms): 32 to 40 s each on 16 vCPUs (AMD EPYC).", "searches for saddles and their ends with a learned potential, and not DFT (76 atoms): 6 s on one shared H100.", "rev-vdW-DF2 force constants of an adsorbate by finite differences in our DFT code, 2 runs (76 atoms): 461 to 576 s each on 16 vCPUs (AMD EPYC)."]}